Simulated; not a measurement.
{"formula": "CuBSe2", "space_group": "Pna2_1", "property": "electric field gradients and quadrupole couplings", "method": {"name": "r²SCAN", "program": "dft", "known_error": "In our tests on 74 crystals, 83 quadrupole couplings of various elements lay typically 10% from the measured ones, and within 25% four times in five, though small ones can be far off."}, "notes": ["The gradients are for atoms at rest. Vzz is the tensor's principal value of largest size. A coupling is the size of eQVzz/h, for the isotope's tabulated quadrupole moment Q (Stone, IAEA, INDC(NDS)-0833, 2021). A site's number counts its element's sites in the structure's order.", "The remaining notes are on the crystal's structure and ground state.", "r²SCAN puts Cu's and Ag's filled d levels too high, so such a compound's gap is typically 0.6 to 1.1 eV too narrow, and can close."], "caution": "Some of these results are doubtful; see the notes after them.", "structure": {"cell": {"a": 6.137, "b": 7.381, "c": 5.986}, "sites": [["Cu", "4a", 0.0876, 0.1257, 0], ["B", "4a", 0.0647, 0.6266, 0.0084], ["Se", "4a", 0.0577, 0.6044, 0.6558], ["Se", "4a", 0.1072, 0.144, 0.607]], "relaxed_in": "r²SCAN", "starting_structure": "a calculated one from the Alexandria database"}, "values": {"sites": {"Cu": {"Vzz_1e21_V_per_m2": 1.62, "asymmetry": 0.03, "Vzz_axis": "at 76° to its shortest bond (to Se)", "isotope": "63Cu", "quadrupole_coupling_size_MHz": 8.6, "highest_NQR_line_MHz": 4.3}, "B": {"Vzz_1e21_V_per_m2": 0.181, "asymmetry": 0.87, "isotope": "11B", "quadrupole_coupling_size_MHz": 0.178, "highest_NQR_line_MHz": 0.1}, "Se1": {"Vzz_1e21_V_per_m2": -26.5, "asymmetry": 0.85}, "Se2": {"Vzz_1e21_V_per_m2": -24.3, "asymmetry": 0.84}}}, "ground_state": {"method": "r²SCAN", "program": "dft", "energy_above_hull_meV_per_atom": 44, "magnetic_order": "none"}, "notes_on_the_results": {"notes": ["Among the atoms of Cu, Vzz lies along 4 different directions.", "By Löwdin's projections, Cu's d orbitals hold 9.83 electrons, and dxy + dx²−y² − (dxz + dyz)/2 − dz² is +0.01, with z along the axis of Vzz. These counts move charge from anions to cations, so they compare only between sites with like neighbours, and to about 0.03 electron. A positive imbalance makes Vzz more positive, but uneven p orbitals, which aren't counted, often outweigh it.", "Where the asymmetry is near 1, Vzz's sign and axis say little."]}, "run_times": {"this_property": ["r²SCAN single point with electric field gradients (16 atoms, 150 k-points): 28 s on 4 vCPUs (AMD EPYC).", "r²SCAN single point (16 atoms, 150 k-points): 52 s on 4 vCPUs (AMD EPYC).", "Together these used 5.3 vCPU-minutes."]}}